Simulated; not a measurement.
{"formula": "Rb2SOF4", "space_group": "Cmcm", "property": "elastic stiffness", "method": {"name": "r²SCAN, from the stresses under strains of about 1% with the atoms relaxed, at 0 K", "program": "dft", "known_error": "In our tests of r²SCAN on semiconductors and insulators without moments, the bulk modulus was typically 6% from the measured one (167 crystals), and the shear modulus 4%, mostly too high (57)."}, "notes": ["The constants are the independent ones, in Voigt's notation, with x along a and y in the plane of a and b.", "The remaining notes are on the crystal's structure and ground state.", "The gap of a halide in r²SCAN is typically 25 to 35% too narrow, by our tests."], "structure": {"cell": {"a": 6.056, "b": 13.695, "c": 6.732}, "sites": [["Rb", "4c", 0, 0.0405, 0.25], ["Rb", "4c", 0, 0.7359, 0.25], ["S", "4c", 0, 0.376, 0.25], ["O", "4c", 0, 0.2706, 0.25], ["F", "16h", 0.2275, 0.3854, 0.051]], "relaxed_in": "r²SCAN", "starting_structure": "a calculated one, made by putting other elements into a structure from the Materials Project or the Crystallography Open Database and relaxing it with the learned potential PET-OMat"}, "values": {"bulk_modulus_GPa": null, "shear_modulus_GPa": null, "young_modulus_GPa": null, "poisson_ratio": null, "elastically_stable": false, "elastic_constants_GPa": {"C11": 56.5, "C12": 19.2, "C13": 22.2, "C22": 28.4, "C23": 18.9, "C33": 52.2, "C44": 9.8, "C55": 18.8, "C66": -5.6}, "density_g_per_cm3": 3.51}, "ground_state": {"method": "r²SCAN", "program": "dft", "energy_above_hull_meV_per_atom": 10, "magnetic_order": "none"}, "notes_on_the_results": {"notes": ["The crystal is mechanically unstable, and has no moduli: the strain ε₆ lowers its energy."]}, "run_times": {"this_property": ["r²SCAN relaxation in a fixed cell for the elastic constants, 7 runs (16 atoms, 96 k-points): from 8 s (6 steps) to 22 s (8 steps) on 16 vCPUs, summing to 1.8 min."]}}